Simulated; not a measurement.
{"material": "amorphous InGaZnO₄", "defect": "Cu in place of Ga", "method": "These results are calculated by density functional theory, in the hybrid HSE06 unless a key names another functional. The film is modelled by 6 periodic cells, with no surface, which were chosen from 8 for a low energy and a wide gap. First the learned potential PET-MAD-S 1.6 quenched them from the melt at about 60 K/ps, with springs to keep hot anions from pairing. r²SCAN then aged each by keeping whichever of over 100 local disturbances lowered it, and r²SCAN+rVV10 relaxed it to zero stress. Plain r²SCAN then relaxed its atoms once more. Each site is a random Ga atom of a cell. The film only relaxes about the defect, and isn't melted or annealed with it, so an impurity that was there during growth may be bonded otherwise. Our plane-wave PAW DFT code relaxed each charge at fixed volume and spin, first in r²SCAN (500 eV) from distorted starts and from the neighbouring charges' structures, and then in HSE06 (450 eV) from the best of those, at the k-point (¼, ¼, ¼), with Γ too for the band edges. Spin–orbit coupling and zero-point motion are left out. Charged cells have Kumagai and Oba's correction, and vertical levels that of Gake et al., both in our own code, with the film's dielectric constants from perturbation theory in r²SCAN, at Γ in one to three of its cells.", "known_error": "In our tests, mostly on vacancies, H and main-group guests in oxides and nitrides, a site's thermodynamic level in HSE06 moved by 0.05 eV in VASP at the same structures (root mean square), by 0.2 in a cell four times as large, and by 0.2 with 60% more starts, which moved a mean of six sites by 0.1. Most hardly moved, and a few by 1 eV or more. Those starts moved HSE06's vertical levels by 0.4 eV, and formation energies in both HSE06 and r²SCAN by 0.2, apart from two sites in Si₃N₄. Where we compared them, HSE06's gaps of such cells lay from about 1.5 eV under measured ones (SiO₂ and AlN) to about 1 over (Nb₂O₅), so whether a level near an edge is in a real film's gap isn't settled.", "check_against_measurements": "In HSE06, eleven vertical levels in amorphous oxides were 0.9 eV from measured absorption, photoemission and detrapping energies (root mean square), which misses our bar of 0.6, though an absorption also has the attraction that these leave out. The error in a change was 1.2 eV, against 2.1 for predicting none. HSE06's thermodynamic levels in two silicate glasses failed against redox potentials in melts: under 80% of pairs were in order, and changes were worse than predicting none. A melt compensates each charge and these cells don't, and the errors follow the defect's charge, by about 1 eV for each unit.", "definitions": "A level is the Fermi level at which two relaxed charges are equal in energy, whatever barrier lies between them. A vertical level keeps the atoms of its first charge, and has no attraction between electron and hole. Each method's edges are its own highest filled and lowest empty levels of the same cell with nothing added. They can be tail states, and they and the film's own traps can lie on the miscoordinated atoms that a fast quench leaves. U is the level at which a charge gains an electron less that at which it loses one. It is given only at sites where every carrier is on or beside the defect, and the spin on the Cu changes in both steps with no bond between anions made or broken, so its mean needn't be the difference of the mean levels. A carrier counts as spread if under about half of it lies in a sphere of 15 atoms' volume. So small a cell can't hold a shallow, hydrogen-like state. A state with no unpaired electron is spin-restricted. Each method has its own state of each charge, which is the lowest that it found, except that one with a spread carrier has to be 0.7 eV lower to count, and one with a carrier trapped elsewhere 0.5 eV. Charges that weren't tried can be lower, as the film itself can trap further carriers. A bond is any contact within 0.45 Å of the covalent radii's sum that no third atom bridges at over 80°. Formation energies have the Fermi level at the method's own valence edge, and exchange atoms with fcc Cu and α-Ga. They leave out what the glass itself gained, where undoing the defect shows a gain. If the Cu held all the change, its formal valence would be the charge plus 3. An atom's spin or share is that in its Voronoi cell.", "charges_tried": ["+1", "0", "−1", "−2"], "site": "3 of 6", "place_angstrom": [1.56, 3.1, 3.45], "bonds_of_the_Ga_that_was_there_in_r2scan": "O at 1.85, O at 1.89, O at 1.96, O at 2.03, O at 2.10 Å", "the_host_cells_atoms_by_number_of_bonds_in_r2scan": {"Ga": {"4": 9, "5": 6}, "In": {"5": 5, "6": 10}, "O": {"3": 24, "4": 36}, "Zn": {"4": 10, "5": 5}}, "structure_before_relaxing_made_from_the_r2scan_host": {"lattice_angstrom": [[11.193, -0.262, -0.136], [-0.263, 10.803, -0.078], [-0.131, -0.079, 10.673]], "positions_angstrom": {"Ga1": [0.13, 7.38, 0.63], "Ga2": [2.57, 9.74, 6.59], "Ga3": [3.86, 1.04, 4.49], "Ga4": [5.54, 6.13, 0.78], "Ga5": [6.96, 1.76, 7.5], "Ga6": [9.32, 9.32, 11.38], "Ga7": [7.17, 3.53, 2.09], "Ga8": [4.3, 9.15, 3.38], "Ga9": [9.48, 0.46, 6.67], "Ga10": [9.74, 8.74, 3.86], "Ga11": [3.21, 8.13, 0.65], "Ga12": [6.94, 7.1, 3.56], "Ga13": [5.36, 2.3, 10.32], "Ga14": [8.97, 8.47, 6.85], "In15": [2.09, 1.77, 6.79], "In16": [7.76, 2.2, 4.61], "In17": [4.68, 3.79, 7.03], "In18": [1.55, 6.71, 3.29], "In19": [4.29, 6.9, 5.77], "In20": [10.52, 3.91, 1.05], "In21": [4.56, 4.21, 3.6], "In22": [0.8, 10.43, 9.0], "In23": [10.08, 5.67, 8.34], "In24": [3.47, 1.12, 1.37], "In25": [7.38, 5.16, 6.05], "In26": [1.71, 4.87, 6.41], "In27": [4.36, 10.01, 8.98], "In28": [6.05, 9.75, 5.97], "In29": [10.47, 2.58, 8.89], "O30": [6.67, 5.79, 10.16], "O31": [5.87, 8.57, 9.52], "O32": [6.16, 5.68, 4.44], "O33": [0.9, 1.2, 2.87], "O34": [2.98, 0.22, 8.07], "O35": [9.38, 7.53, 10.98], "O36": [10.04, 7.03, 6.79], "O37": [8.85, 4.21, 4.88], "O38": [2.71, 8.86, 9.72], "O39": [5.22, -0.16, 4.45], "O40": [5.42, 5.82, 7.2], "O41": [2.51, 4.77, 2.8], "O42": [8.6, 4.72, 1.95], "O43": [3.66, 4.84, 5.39], "O44": [9.15, 9.92, 8.02], "O45": [8.77, 7.16, 3.83], "O46": [5.62, 4.69, 1.85], "O47": [3.22, 7.77, 4.12], "O48": [0.42, 6.83, 9.6], "O49": [-0.2, 3.56, 3.12], "O50": [3.35, 2.34, 3.22], "O51": [8.77, 1.85, 7.92], "O52": [-0.13, 6.12, 1.99], "O53": [9.45, 4.27, 9.84], "O54": [0.45, 5.91, 4.91], "O55": [8.03, 5.49, 7.95], "O56": [7.86, 10.2, 0.2], "O57": [9.86, 1.55, 5.19], "O58": [4.2, 8.91, 6.79], "O59": [9.37, 9.59, 5.44], "O60": [5.9, 2.95, 8.68], "O61": [3.92, 3.08, 0.32], "O62": [7.15, 2.77, 0.35], "O63": [11.04, 4.04, 7.35], "O64": [5.83, 8.32, 4.36], "O65": [7.58, 0.6, 5.98], "O66": [0.3, 1.29, 7.91], "O67": [6.65, 3.17, 6.26], "O68": [9.58, 9.92, 2.47], "O69": [3.78, 6.37, 0.36], "O70": [10.19, 1.86, 0.18], "O71": [6.25, 0.13, 8.1], "O72": [2.97, 10.47, 2.74], "O73": [1.63, 8.0, 1.54], "O74": [8.46, 1.89, 2.61], "O75": [1.28, 3.08, 5.32], "O76": [-0.26, 9.97, 10.75], "O77": [1.03, 9.05, 7.35], "O78": [1.89, 1.07, 10.51], "O79": [2.33, 6.77, 6.89], "O80": [4.07, 2.02, 6.03], "O81": [2.71, 3.54, 7.93], "O82": [0.37, 8.59, 4.12], "O83": [4.63, 8.82, 1.57], "O84": [7.16, 8.22, 7.02], "O85": [6.14, 2.79, 3.45], "O86": [6.78, 7.31, 1.72], "O87": [5.08, 0.62, 0.07], "O88": [1.14, 3.99, 0.0], "O89": [2.34, 0.1, 5.33], "Zn90": [9.83, 5.36, 3.58], "Zn91": [2.28, 2.82, 9.67], "Zn92": [7.39, 9.79, 8.87], "Zn93": [10.49, 3.36, 5.53], "Zn94": [0.44, 1.03, 1.0], "Zn95": [2.74, 4.76, 0.84], "Zn96": [8.29, 6.26, 0.84], "Zn97": [6.44, 6.92, 8.48], "Zn98": [6.34, 9.05, 0.74], "Zn99": [7.48, 4.16, 9.4], "Zn100": [1.2, 10.24, 3.52], "Zn101": [8.39, 1.27, 0.77], "Zn102": [10.22, 1.29, 3.25], "Zn103": [0.48, 7.66, 5.94], "Zn104": [1.86, 7.53, 8.55], "Cu105": [1.56, 3.1, 3.45]}}, "gap_in_hse06_ev": 2.7, "gap_in_r2scan_ev": 1.5, "levels": [{"charges": "+1/0", "above_valence_edge_in_hse06_ev": 1.12, "below_conduction_edge_in_hse06_ev": 1.58, "above_valence_edge_in_r2scan_ev": -0.07}, {"charges": "0/−1", "above_valence_edge_in_hse06_ev": 1.15, "below_conduction_edge_in_hse06_ev": 1.55, "above_valence_edge_in_r2scan_ev": 0.86}, {"charges": "−1/−2", "above_valence_edge_in_hse06_ev": 3.68, "below_conduction_edge_in_hse06_ev": -0.98, "above_valence_edge_in_r2scan_ev": 2.63, "notes_on_hse06": ["Here it lies above the conduction edge, so charge −2 is at best metastable."]}], "vertical_levels": [{"from_charge": "0", "to_charge": "−1", "above_valence_edge_in_hse06_ev": 2.29, "below_conduction_edge_in_hse06_ev": 0.41}, {"from_charge": "−1", "to_charge": "0", "above_valence_edge_in_hse06_ev": 0.15, "below_conduction_edge_in_hse06_ev": 2.55}, {"from_charge": "−2", "to_charge": "−1", "above_valence_edge_in_hse06_ev": 2.33, "below_conduction_edge_in_hse06_ev": 0.37}], "u_by_charge_in_hse06_ev": {"−1": 2.53}, "states_in_hse06": [{"charge": "+1", "unpaired_electrons": 1, "carriers": "on or beside the defect", "lowest_of_the_charges_tried_at_fermi_levels": "below 1.12 eV", "formation_energy_in_r2scan_ev": 4.0, "correction_included_in_hse06_ev": 0.11, "bonds_of_the_added_Cu": "O at 1.89, O at 1.93, O at 1.94, O at 2.16 Å", "new_bonds_between_anions": ["O33–O49 at 1.45 Å"], "atoms_with_most_spin": [{"atom": "Cu105", "spin": 0.75}], "other_minima": [{"uncorrected_energy_over_this_in_hse06_ev": 0.68, "unpaired_electrons": 1}, {"uncorrected_energy_over_this_in_hse06_ev": 0.71, "unpaired_electrons": 3}, {"uncorrected_energy_over_this_in_hse06_ev": 0.79, "unpaired_electrons": 1, "carriers": "some trapped elsewhere in the film"}, {"uncorrected_energy_over_this_in_hse06_ev": 0.82, "unpaired_electrons": 3, "carriers": "some trapped elsewhere in the film"}], "unpaired_electrons_tried_in_either_method": [1, 3], "starts": {"HSE06": 7, "r²SCAN": 18}, "largest_force_ev_per_angstrom": 0.035, "relaxed_positions_of_atoms_that_moved_over_0.15_angstrom": {"Ga1": [0.17, 7.24, 0.69], "Ga9": [9.32, 0.41, 6.63], "O33": [0.54, 1.68, 2.74], "O35": [9.47, 7.48, 11.14], "O41": [2.78, 5.01, 2.71], "O47": [3.11, 7.93, 4.2], "O49": [0.36, 3.12, 2.81], "O50": [3.52, 2.37, 3.22], "O52": [-0.03, 5.96, 2.04], "O66": [0.43, 1.36, 8.07], "O75": [1.2, 3.07, 5.45], "O82": [0.31, 8.45, 4.19], "Zn100": [1.45, 9.82, 3.67], "Zn102": [10.03, 0.85, 3.38], "Cu105": [1.91, 3.69, 3.82]}}, {"charge": "0", "unpaired_electrons": 0, "carriers": "on or beside the defect", "lowest_of_the_charges_tried_at_fermi_levels": "above 1.12 eV and below 1.15 eV", "formation_energy_in_r2scan_ev": 3.93, "bonds_of_the_added_Cu": "O at 1.79, O at 1.87, O at 1.91, O at 1.97, O at 2.26 Å", "other_minima": [{"uncorrected_energy_over_this_in_hse06_ev": 0.27, "unpaired_electrons": 2}, {"uncorrected_energy_over_this_in_hse06_ev": 1.9, "unpaired_electrons": 0}, {"uncorrected_energy_over_this_in_hse06_ev": 2.17, "unpaired_electrons": 2, "carriers": "some away from the defect"}], "unpaired_electrons_tried_in_either_method": [0, 2], "starts": {"HSE06": 4, "r²SCAN": 14}, "largest_force_ev_per_angstrom": 0.02, "relaxed_positions_of_atoms_that_moved_over_0.15_angstrom": {"Ga9": [9.34, 0.42, 6.61], "O66": [0.42, 1.35, 8.06], "Cu105": [1.62, 2.99, 3.18]}}, {"charge": "−1", "unpaired_electrons": 1, "carriers": "on or beside the defect", "lowest_of_the_charges_tried_at_fermi_levels": "above 1.15 eV", "formation_energy_in_r2scan_ev": 4.79, "correction_included_in_hse06_ev": 0.14, "bonds_of_the_added_Cu": "O at 1.89, O at 1.97, O at 2.14, O at 2.15, O at 2.15 Å", "atoms_with_most_spin": [{"atom": "Cu105", "spin": 0.74}], "unpaired_electrons_tried_in_either_method": [1], "starts": {"HSE06": 1, "r²SCAN": 12}, "largest_force_ev_per_angstrom": 0.035, "relaxed_positions_of_atoms_that_moved_over_0.15_angstrom": {"Ga9": [9.33, 0.4, 6.6], "O32": [6.1, 5.83, 4.5], "O41": [2.61, 4.91, 2.76], "O64": [5.99, 8.53, 4.16], "O66": [0.39, 1.33, 8.06], "Zn102": [10.25, 1.44, 3.29]}}, {"charge": "−2", "unpaired_electrons": 0, "carriers": "on or beside the defect", "formation_energy_in_r2scan_ev": 7.41, "correction_included_in_hse06_ev": 0.58, "bonds_of_the_added_Cu": "O at 1.92, O at 1.95, O at 2.22 Å", "other_minima": [{"uncorrected_energy_over_this_in_hse06_ev": 0.14, "unpaired_electrons": 2, "carriers": "some away from the defect"}], "unpaired_electrons_tried_in_either_method": [0, 2], "starts": {"HSE06": 2, "r²SCAN": 13}, "largest_force_ev_per_angstrom": 0.043, "relaxed_positions_of_atoms_that_moved_over_0.15_angstrom": {"Ga6": [9.28, 9.18, 11.26], "Ga9": [9.35, 0.4, 6.62], "O33": [0.51, 0.76, 2.82], "O35": [9.4, 7.4, 10.74], "O41": [2.97, 5.37, 2.65], "O45": [8.74, 7.01, 3.99], "O47": [3.2, 7.95, 4.26], "O64": [5.94, 8.48, 4.22], "O66": [0.36, 1.3, 8.06], "O68": [9.14, 9.44, 2.35], "O69": [3.87, 6.44, 0.15], "O75": [1.14, 3.05, 5.49], "Zn90": [9.92, 5.22, 3.61], "Zn93": [10.45, 3.32, 5.68], "Zn102": [10.3, 1.55, 3.34]}}]}